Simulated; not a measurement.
{"property": "adsorption energy", "adsorbate": "HfCp2Cl2", "adsorbate_name": "dichlorobis(cyclopentadienyl)hafnium", "adsorbate_formula": "C10H10Cl2Hf", "surface": "bare Mo(110)", "series": ["Adsorption of compounds of Hf on bare Mo(110), changing the ligands", "Adsorption of HfCp2Cl2 on the close-packed faces of bare metals, changing the metal", "Adsorption of HfCp2Cl2 on the metals, nitrides and oxides that meet in selective deposition, changing the surface"], "definition": "The energy of the slab with one adsorbate, less those of the relaxed clean slab and the free adsorbate, so that a negative one means binding. It has no zero-point, thermal or spin–orbit term.", "method": "Plane-wave PAW DFT, with a dipole correction and Gaussian smearing of 0.2 eV, extrapolated to none. r²SCAN+rVV10 relaxed the slabs at a cutoff of 570 eV with a Γ-centred 3×3 mesh. rev-vdW-DF2 and vdW-DF2 each relaxed the lowest structure and its references again, with no search of its own (so a looser form may be lower in it) and with the slab scaled to its own lattice, at 510 eV (570 for vdW-DF2). The free adsorbate is in a box, at Γ with 0.01 eV of smearing, relaxed from a conformer that the learned potential OrbMol chose. The DFT code's cutoffs are the middle of a smooth edge, and its single points have its search for lower electronic states. The slab's runs have no spin.", "slab": "The slab was cut from the bulk crystal, with 4 atomic layers. The lowest 2 are held at the bulk's places. Its cell has 64 Mo, and one adsorbate on one side, which is 0.89 per nm².", "search": "The learned potential PET-MAD with D3 and another learned potential proposed poses from 240 starts and 48 further moves. DFT took a few steps in 17 trials, and went on to relax 4. The search was for the whole molecule, and didn't look for its reactions, whose products may lie much lower. A further search with PET-MAD, from 80 more starts, let the molecule's ligands slip on its metal, and DFT's trials include its best whole poses. Starts were put in contact, so a barrier may lie between the gas and a structure here.", "known_errors": "Against 16 measured energies of NH₃ and small organic molecules on Cu, Ag, Au and Pt, r²SCAN+rVV10 failed our check. It missed them by 0.22 eV on average (31% of their mean), always binding too strongly, and changes between like cases by 0.22 eV (42%). The other methods' errors in the energies were 11% in rev-vdW-DF2, 34% in vdW-DF2 and 55% in RPBE (4 cases). None of those adsorbates had Cl or Hf. Against the RPA on its own structures, on Cu, Ru, Mo and TiN, r²SCAN+rVV10 bound molecules more strongly by 0.42 eV on average (44%, in 38 cases), and atoms and radicals by 0.45 eV (12%, in 17). rev-vdW-DF2 did so by 21% and 13%. In 70 random cases, two searches that were at least as thorough as this one differed by over 0.05 eV in five (by up to 1.2 eV, or about 50%), and in a sixth only one of them found a minimum with the molecule whole. So a lower structure is missed in a few per cent or more. In 25 cases, 1.3 to 2 times the area moved the energy by 0.02 eV on average (1%), and 0.19 at most. On ten metallic faces two more held layers moved CO's and O's energies by 0.06 eV on average (2%), and by 0.13 at most.", "adsorption_energy_eV": {"r²SCAN+rVV10": -2.44, "rev-vdW-DF2": -2.12, "vdW-DF2": -0.98}, "agreement": "The 3 functionals agree on the sign. They span 1.46 eV, or 60% of r²SCAN+rVV10's value.", "lower_product_from_another_start": {"about": "So in r²SCAN+rVV10 the whole adsorbate is at best metastable. The barrier to this wasn't calculated and may be high, and other products may lie lower.", "binding": "It is split into C10H9ClHf (bonded to the surface's Mo), H (bonded to the surface's Mo) and Cl (bonded to the surface's Mo). Within the adsorbate 1 Hf–Cl and 1 C–H bonds opened.", "energy_from_the_same_zero_eV": {"r²SCAN+rVV10": -3.89, "rev-vdW-DF2": -3.45, "vdW-DF2": null}, "why_null": {"vdW-DF2": "It didn't keep this form in that functional. It is split into C10H10ClHf (bonded to the surface's Mo) and Cl (bonded to the surface's Mo). Within the adsorbate 1 Hf–Cl and 1 C–H bonds opened and 1 Hf–H bond formed."}}, "log10_of_the_desorption_rate_per_s": {"about": "Only an estimate, which takes the binding energy for the barrier. Its prefactor of 1e16 per second is assumed, and could be off by two or three powers of ten. Each 0.1 eV of error in the energy is about another, and r²SCAN+rVV10 mostly binds too strongly, so the true rate is probably higher, and may lie outside the range. A reaction may come first.", "150 °C": {"r²SCAN+rVV10": -13, "range_over_the_functionals": [-13, 4]}, "300 °C": {"r²SCAN+rVV10": -5, "range_over_the_functionals": [-5, 7]}}, "in_r²SCAN+rVV10": {"geometry": {"about": "A bond here is a distance within 0.4 Å of the sum of two covalent radii, or 0.3 Å with H.", "binding": "Its Hf is bonded to 2 Mo of the surface; 2 of its Cl are each bonded to 3 Mo of the surface.", "bonds_to_the_surface": {"adsorbate Hf (which had bonds to 10 C and 2 Cl) to surface Mo": {"ang": [3.22, 3.25], "bond_index_ICOBI": [0.29, 0.27]}, "adsorbate Cl (which had bonds to 1 Hf) to surface Mo": {"ang": [2.51, 2.51, 2.67, 2.69, 2.83, 2.92], "bond_index_ICOBI": [0.28, 0.27, 0.2, 0.2, 0.13, 0.1]}}, "height_of_its_lowest_Cl_over_the_outermost_Mo_ang": 2.08, "its_most_changed_bonds_free_and_adsorbed_ang": {"Hf–Cl": [[2.395, 2.694], [2.396, 2.685]], "Hf–C": [[2.525, 2.564], [2.519, 2.558], [2.522, 2.56], [2.526, 2.561]], "C–H": [[1.078, 1.099], [1.078, 1.095], [1.077, 1.081], [1.077, 1.081]]}, "largest_move_in_the_slab_but_for_H_ang": {"Mo": 0.09}, "shortest_distance_to_its_periodic_images_ang": 4.92}, "parts_of_the_energy_eV": {"straining_the_slab": 0.13, "straining_the_adsorbate": 1.54, "between_its_periodic_images_without_the_slab": 0.0, "joining_the_two_in_those_shapes": -4.11}, "rVV10's_term_within_the_whole_eV": -1.09, "bader_charges_e": {"net_on_the_adsorbate's_atoms": -0.58, "at_its_closest_bonds_before_and_after": {"adsorbate Hf (which had bonds to 10 C and 2 Cl)": [2.25, 1.96], "adsorbate Cl (which had bonds to 1 Hf)": [-0.67, -0.72], "surface Mo": [-0.07, 0.03]}}, "dipole_of_the_free_adsorbate_debye": 4.33, "work_function_clean_and_covered_eV": [4.74, 3.02], "d_band_centre_of_the_clean_site_from_the_fermi_level_eV": {"Mo": -0.22}, "other_relaxed_structures": [{"binding": "Its Hf is bonded to 1 Mo of the surface; 1 of its Cl is bonded to 3 Mo of the surface; 1 of its Cl is bonded to 2 Mo of the surface; 1 of its H is bonded to 1 Mo of the surface; 1 of its C is bonded to 1 Mo of the surface.", "closest_bonds": ["adsorbate Hf (which had bonds to 10 C and 2 Cl) to surface Mo, 3.08 Å", "adsorbate Cl (which had bonds to 1 Hf) to surface Mo, 2.50 Å"], "energy_from_the_same_zero_eV": -2.27}], "structure": {"about": "In Å, from the slab's nearest atom, with z along the outward normal.", "cell_ang": [[10.891, 0.0, 0.0], [-3.63, 10.268, 0.0], [0.0, 0.0, 28.0]], "adsorbate": ["Hf -0.51 -2.55 2.97", "C -2.02 -3.69 4.61", "C -2.26 -4.37 3.40", "C -1.07 -5.04 3.03", "C -0.10 -4.80 4.03", "C -0.69 -3.98 5.01", "H -2.73 -3.08 5.14", "H -3.18 -4.37 2.83", "H -0.97 -5.78 2.22", "H 0.90 -5.20 4.05", "H -0.21 -3.63 5.92", "C -0.92 -0.22 3.88", "C -0.43 -1.01 4.94", "C 0.91 -1.36 4.65", "C 1.26 -0.75 3.43", "C 0.13 -0.07 2.93", "H -1.90 0.23 3.80", "H -0.99 -1.29 5.82", "H 1.57 -1.96 5.26", "H 2.22 -0.82 2.93", "H 0.14 0.68 2.12", "Cl 1.85 -3.47 2.09", "Cl -2.88 -1.66 2.05"], "nearest_atoms_of_the_slab": ["Mo 0.00 0.00 0.00", "Mo -0.95 -5.13 -0.02", "Mo 0.82 -2.54 0.01", "Mo -1.77 -2.59 0.01", "Mo -2.79 0.02 -0.02", "Mo 1.84 -5.14 -0.01", "Mo -4.57 -2.55 -0.03", "Mo 3.63 -2.57 -0.04", "Mo -3.67 -5.14 -0.07", "Mo -0.93 2.59 -0.04", "Mo -0.02 -7.71 -0.04", "Mo 2.72 0.02 -0.07", "Mo 1.79 2.59 -0.03", "Mo -2.74 -7.71 -0.03", "Mo -5.51 0.04 -0.04", "Mo 4.55 -5.15 -0.04"]}}, "as_the_other_functionals_relaxed_it": {"rev-vdW-DF2": {"lattice_longer_by_percent": 0.1, "binding": "2 of its Cl are each bonded to 3 Mo of the surface; its Hf is bonded to 2 Mo of the surface.", "bond_from_its_Cl_to_Mo_ang": 2.51}, "vdW-DF2": {"lattice_longer_by_percent": 2.7, "binding": "1 of its Cl is bonded to 1 Mo of the surface; 1 of its Cl is bonded to 2 Mo of the surface.", "bond_from_its_Cl_to_Mo_ang": 2.64}}, "orbital_levels_from_the_vacuum_eV": {"about": "An empty level within 1.2 eV of the vacuum is left out.", "r²SCAN+rVV10": {"free_adsorbate": {"highest_filled": -6.08, "lowest_empty": -2.2}}}, "runs_below": "They are those on the slab with its adsorbate, and any that ran out of memory. The references' had like inputs, and are left out with their warnings. The first steps were stopped after six on purpose, which the DFT code can call a failure.", "run_times": ["relaxations with a learned potential, and not DFT (87 atoms): 44 s on one shared H100.", "search for poses with the learned potential PET-MAD-S 1.6.0 and D3, 2 runs (87 atoms): 697 to 774 s each on 16 vCPUs (AMD EPYC, Intel Xeon).", "r²SCAN+rVV10 first steps from several poses in the DFT code, 5 runs (87 atoms): 1,002 to 2,107 s each on 8 vCPUs (AMD EPYC).", "r²SCAN+rVV10 relaxation, 4 runs (87 atoms): 619 to 2,347 s each on 8 vCPUs (AMD EPYC).", "run in the DFT code that needed more memory, 4 runs: 238 to 562 s each on 8 vCPUs (AMD EPYC).", "r²SCAN+rVV10 single point (87 atoms): 598 s on 16 vCPUs (AMD EPYC).", "r²SCAN+rVV10 single point, 2 runs (87 atoms): 480 to 546 s each on 8 vCPUs (AMD EPYC).", "rev-vdW-DF2 relaxation, 2 runs (87 atoms): 1,427 to 1,818 s each on 8 vCPUs (AMD EPYC).", "rev-vdW-DF2 single point, 2 runs (87 atoms): 191 to 192 s each on 8 vCPUs (AMD EPYC).", "vdW-DF2 relaxation, 2 runs (87 atoms): 542 to 845 s each on 16 vCPUs (AMD EPYC).", "vdW-DF2 single point, 2 runs (87 atoms): 85 to 96 s each on 16 vCPUs (AMD EPYC)."]}